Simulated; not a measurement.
{"formula": "TlAgI2", "space_group": "I4/mcm", "property": "electronic permittivity and Born charges", "method": {"name": "HSE06 perturbation theory, with the ions held, on the structure from r²SCAN+rVV10", "program": "dft", "known_error": "In our tests of HSE06 on 19 crystals without moments, the electronic permittivity was typically 2% from the measured one, and at worst 35% too low."}, "notes": ["The indices and the reflectance, at normal incidence, hold well below the gap and above the vibrations, and the polarisability is by Clausius and Mossotti's relation. A single permittivity is a mean over directions, and the single index and the reflectance follow from the mean electronic permittivity. The principal indices are listed lowest first, and the birefringence is their spread.", "Tensors have x along a and y in the plane of a and b, and a Born tensor is that of the atom at its site's listed position, with a row for each direction of the field.", "The structure's stability wasn't tested in HSE06.", "The values leave out spin–orbit coupling.", "The remaining notes are on the crystal's structure and ground state.", "r²SCAN+rVV10 puts Cu's and Ag's filled d levels too high, so such a compound's gap is typically 1 to 2 eV too narrow, and can close.", "With spin–orbit coupling a gap in r²SCAN+rVV10 is usually too narrow, so it needn't be nearer the real one than the gap without."], "structure": {"cell": {"a": 8.285, "c": 7.673}, "sites": [["Tl", "4a", 0, 0, 0.25], ["Ag", "4b", 0, 0.5, 0.25], ["I", "8h", 0.1821, 0.6821, 0]], "relaxed_in": "r²SCAN+rVV10", "starting_structure": "a measured one from the Crystallography Open Database"}, "values": {"electronic_permittivity": 5.92, "refractive_index": 2.43, "principal_refractive_indices": [2.415, 2.415, 2.469], "birefringence": 0.055, "reflectance_below_the_gap": 0.174, "electronic_polarisability_Å3_per_formula_unit": 19.5, "electronic_permittivity_tensor": [[5.83, 0, 0], [0, 5.83, 0], [0, 0, 6.1]], "born_charges_e": [{"site": "Tl", "mean": 2.23, "tensor": [[2.35, 0, 0], [0, 2.35, 0], [0, 0, 1.99]]}, {"site": "Ag", "mean": 1.2, "tensor": [[1.05, 0, 0], [0, 1.05, 0], [0, 0, 1.51]]}, {"site": "I", "mean": -1.72, "tensor": [[-1.7, 0.34, 0], [0.34, -1.7, 0], [0, 0, -1.75]]}]}, "ground_state": {"method": "r²SCAN+rVV10", "program": "dft", "energy_above_hull_meV_per_atom": 0, "magnetic_order": "none"}, "notes_on_the_results": {"notes": ["The remaining notes are on the crystal's structure and ground state.", "An estimate puts this formula's other structure higher. It rests on a stored DFT result in the DFT code's r²SCAN, shifted by a fit to the scale of the DFT code's r²SCAN+rVV10. Only the shift depends on a structure that a learned potential relaxed."]}, "run_times": {"this_property": ["HSE06 single point (8 atoms, 3×3×3 k-mesh): 13 s on 16 vCPUs (AMD EPYC).", "HSE06 DFPT permittivity and Born charges with their ground state (8 atoms, 3×3×3 k-mesh, 8×8×8 k-mesh for the field's response in a reduced basis, 2×2×2 k-mesh for the exact exchange in that response): 20 min on 16 vCPUs (AMD EPYC).", "Together these used 5.3 vCPU-hours."]}}